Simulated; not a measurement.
{"formula": "CuZnP4O12", "space_group": "C2/c", "property": "effective masses", "method": {"name": "r²SCAN without spin–orbit coupling or phonons, as the bare bands' conductivity masses, averaged over each edge's carriers at 300 K", "program": "The DFT code and BoltzTraP2 26.3.1"}, "notes": ["A carrier's mass is the harmonic mean over directions.", "The distance to the next band is the least at one k-point, among the states within 0.1 eV of the edge.", "The moments are held in their order, which a real crystal may have lost at 300 K. Another order, even of nearly the same energy, can halve or double a heavy mass.", "Values are capped at 50 mₑ. A heavier mass is only rough, and the interpolation's noise can make it far too light.", "Coordinates of k are in the reciprocal axes of the conventional cell.", "The remaining notes are on the crystal's structure and ground state.", "r²SCAN can choose the wrong magnetic order, or give one to a crystal that really has none."], "caution": "Some of these results are doubtful; see the notes after them.", "structure": {"cell": {"a": 12.212, "b": 8.182, "c": 9.649, "beta": 118.97}, "sites": [["Cu", "4c", 0.25, 0.25, 0], ["Zn", "4e", 0, 0.5563, 0.25], ["P", "8f", 0.0092, 0.2371, 0.474], ["P", "8f", 0.1954, 0.0009, 0.6945], ["O", "8f", 0.0402, 0.3827, 0.4108], ["O", "8f", 0.0377, 0.2546, 0.9091], ["O", "8f", 0.0884, 0.126, 0.1709], ["O", "8f", 0.1307, 0.1222, 0.5478], ["O", "8f", 0.2056, 0.4129, 0.8285], ["O", "8f", 0.2389, 0.0818, 0.8488]], "relaxed_in": "r²SCAN", "starting_structure": "a calculated one from the Materials Project"}, "values": {"electron_mass_mₑ": 29, "electron_masses_by_direction_mₑ": {"along c": 14, "along b": 30, "normal to the bc plane": "over 50"}, "electron_density_of_states_mass_mₑ": 18, "effective_density_of_conduction_states_at_300_K_per_cm3": 2e+21, "conduction_bottom_at": "zone-boundary point k = (0.5, 0.5, −0.5)", "distance_to_the_next_conduction_band_of_its_spin_eV": 3.31, "hole_mass_mₑ": "over 50", "hole_masses_by_direction_mₑ": {"at 3° from [10−1]": 41, "along b": "over 50", "at 19° from [101]": "over 50"}, "hole_density_of_states_mass_mₑ": 19, "effective_density_of_valence_states_at_300_K_per_cm3": 2.1e+21, "valence_top_at": "zone-boundary point k = (0.5, 0.5, −0.5)", "distance_to_the_next_valence_band_of_its_spin_eV": 0.63}, "ground_state": {"method": "r²SCAN", "program": "dft", "energy_above_hull_meV_per_atom": 8, "magnetic_order": "antiferromagnetic"}, "notes_on_the_results": {"notes": ["Electrons, whose edge lies at the zone-boundary point k = (0.5, 0.5, −0.5): 14.5 mₑ along c, 30.4 along b and 1100 normal to the bc plane, with a harmonic mean of 29.1. Their density-of-states mass, with all bands and valleys, is 18.2 mₑ. At the edge's own wavevector, the next band of its spin lies 4.84 eV higher. Among the states within 0.1 eV of the edge, that vertical distance falls to about 3.31 eV.", "The valence band comes within 0.02 eV of its top at the zone-boundary point k = (0.5, 0.5, −0.5) too.", "Holes, whose edge lies at the zone-boundary point k = (0.5, 0.5, −0.5): 41.3 mₑ at 3° from [10−1], 55 along b and 96 at 19° from [101], with a harmonic mean of 57. Their band comes within 0.02 eV of that edge at the zone-boundary point k = (0.5, 0.5, −0.5), where the gap counts as direct. Their density-of-states mass, with all bands and valleys, is 19.3 mₑ. At the edge's own wavevector, the next band of its spin lies 0.70 eV lower. Among the states within 0.1 eV of the edge, that vertical distance falls to about 0.63 eV.", "The gap of these bands, 1.32 eV, is well under HSE06's, 4.37, but HSE06 can overstate the gaps of such compounds, so either may be the nearer.", "The remaining notes are on the crystal's structure and ground state.", "Without a U, the gap in r²SCAN of a compound with moments on an open d shell can be several times too narrow."], "on_the_method": {"known_error": "We have no test on magnets or on bands as narrow as its electrons' and holes', whose masses depend strongly on the functional, and whose real carriers often hop as small polarons."}}, "run_times": {"this_property": ["r²SCAN single point with band energies, 5 runs (36 atoms, 100 k-points, spin-polarised): from 33 s (bands at 1 k-point) to 1.9 min (bands at 320 k-points) on 16 vCPUs (AMD EPYC), summing to 7.0 min.", "BoltzTraP2, band interpolation and Boltzmann transport (36 atoms, 4 bands, 152 irreducible k-points): 2 s on 4 vCPUs (AMD EPYC).", "Together these used 1.9 vCPU-hours."]}}